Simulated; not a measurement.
{"material": "amorphous Zr₈₄Ti₁₁Hf₅ oxide", "family": "amorphous high-κ oxides", "design": {"base": "Zr", "second": "Hf", "second_percent": 5, "third": "Ti", "third_percent": 11, "fourth": null, "fourth_percent": 0, "nitrogen": 0}, "nominal_atomic_percent": {"Hf": 1.67, "O": 66.67, "Ti": 3.67, "Zr": 28.0}, "method": "One cell of this glass, which learned potentials quenched from the melt and DFT then relaxed. One cell's values scatter about the glass's. Springs kept the hot anions from pairing. So fast a quench leaves more disorder than a real glass has, and the composition may really crystallise or unmix. VASP then calculated the cells in r²SCAN+rVV10 at one k-point, without spin. A cell counts as relaxed if no force is over 0.15 eV/Å. A learned potential proposes how the ions follow a strain or a field, and directions in which it slides are pinned. That can leave one cell's modulus a fifth too high. The moduli are Voigt's averages, an upper bound. Neighbours are counted within 1.32 times the cation's usual distance to its three nearest anions, and their means are over the cations. The mean bond length averages each kind of bond's median. The formation energy is from the elements' crystals and molecules, whose runs had their own cutoff and k-meshes, with no correction. The electrons' responses are plain r²SCAN's. The spectrum is of independent electrons on a finer mesh, with the empty bands raised by HSE06's shift. Tauc's line is fitted where α is 30,000 to 200,000 per cm, and no gap is given where it ends well below the cells' lowest transitions. The index is at 633 nm, from ε∞ in a finite field, with that spectrum's dispersion.", "check_against_measurements": {"summary": "Against measurements on dense films and bulk glasses of oxides and oxynitrides, this method's mean error, and its root-mean-square error in a change, were: density 1% low and 5% (45 cases); Young's modulus 18% low and 21% (29 cases); index 1% high and 3% (34 cases); dielectric constant κ 3% low and 37% (76 cases); Tauc gap 13% low and 23% (31 cases, and 1 with no value). Over amorphous materials of all sorts, they were 1% high and 2% for 50 bond lengths, and 1% high and 13% for 53 coordination numbers. No formation energy or thermal conductivity was compared.", "properties": {"density": {"bar": "met", "least_change_taken_as_resolved": "12%"}, "Young's modulus": {"bar": "missed, with an error in a change of 21% (23% among films), against a bar of 11% and 64% for predicting no change", "least_change_taken_as_resolved": "26%"}, "refractive index": {"bar": "missed, with an error in a change of 4.1% among films, against a bar of 3.5% and 19% for predicting no change", "least_change_taken_as_resolved": "7%"}, "dielectric constant κ": {"bar": "missed, with an error in a change of 37% (45% among films), against a bar of 15% and 90% for predicting no change", "least_change_taken_as_resolved": "57%"}, "Tauc gap": {"bar": "missed, with an error in a change of 23%, against a bar of 9% and 39% for predicting no change", "least_change_taken_as_resolved": "26%"}, "mean bond length": {"bar": "missed, with an error in a change of 2.7% among films, against a bar of 2% and 22% for predicting no change", "least_change_taken_as_resolved": "4%"}, "mean coordination number": {"bar": "missed, with an error in a change of 13% (15% among films), against a bar of 10% and 69% for predicting no change", "least_change_taken_as_resolved": "17%"}}}, "known_limit": "In the comparison with measurements, five of nine films with much La or Zr had a calculated κ of 1.6 to 1.8 times the measured one, though two of LaLuO₃ had a third too little. So a rise in κ that comes from adding either may not be real.", "atoms_in_the_cell": {"Hf": 1, "O": 66, "Ti": 4, "Zr": 28}, "density_g_per_cm3": 5.361, "youngs_modulus_gpa": 131.275, "mean_coordination": 6.333, "mean_bond_length_angstrom": 2.109, "formation_energy_ev_per_atom": -3.613, "static_dielectric_constant": 20.579, "refractive_index": 2.195, "tauc_gap_ev": 4.512, "bulk_modulus_gpa": 100.502, "shear_modulus_gpa": 51.187, "electronic_dielectric_constant": 4.641, "hse06_gap_between_levels_at_gamma_ev": 4.53, "failures": [], "structure_from_the_learned_potential": {"cubic_cell_side_angstrom": 10.725, "positions_angstrom": {"Hf": [[3.086, 0.365, 5.592]], "O": [[1.625, 5.027, 3.593], [5.494, 10.444, 5.76], [9.729, 4.068, 3.857], [9.296, 3.193, 6.436], [1.38, 3.209, 8.138], [6.438, 5.106, 6.641], [1.302, 6.617, 6.108], [6.155, 5.258, 1.772], [5.627, 10.097, 10.678], [9.957, 6.121, 2.623], [10.419, 8.585, 7.676], [0.374, 7.83, 4.002], [7.475, 8.287, 0.006], [8.83, 8.772, 2.478], [3.12, 10.469, 1.513], [2.591, 1.43, 10.398], [2.056, 7.787, 1.488], [0.115, 1.944, 2.31], [9.157, 6.026, 5.999], [5.432, 8.084, 1.612], [3.16, 6.605, 8.332], [7.516, 2.571, 10.714], [4.859, 7.408, 6.405], [1.842, 1.862, 5.102], [3.366, 9.628, 4.134], [0.386, 9.98, 2.402], [5.419, 7.493, 9.141], [1.994, 0.76, 7.484], [4.161, 1.659, 4.238], [6.379, 6.821, 4.346], [1.041, 4.099, 5.81], [3.527, 7.129, 3.913], [8.674, 8.771, 5.356], [6.925, 1.894, 5.515], [3.657, 4.97, 6.039], [10.712, 7.265, 0.001], [1.15, 4.962, 0.512], [6.388, 9.567, 3.634], [2.566, 8.745, 9.424], [1.049, 9.998, 5.245], [9.986, 1.044, 5.221], [7.059, 2.808, 8.133], [10.242, 1.69, 10.667], [2.747, 9.172, 6.849], [0.503, 10.033, 10.317], [8.259, 0.154, 0.5], [3.83, 4.116, 8.534], [4.898, 3.014, 0.576], [5.084, 1.645, 9.26], [8.435, 0.652, 3.315], [7.554, 0.247, 8.378], [9.486, 3.922, 1.141], [3.89, 5.996, 0.42], [8.196, 5.954, 0.522], [8.823, 6.294, 8.489], [7.359, 8.285, 7.393], [5.016, 9.925, 8.146], [4.567, 4.548, 3.735], [7.617, 3.045, 2.869], [0.813, 5.822, 8.884], [9.327, 3.762, 9.018], [2.67, 3.206, 2.358], [6.263, 5.032, 9.485], [10.284, 0.83, 8.02], [4.131, 1.791, 6.835], [5.925, 0.773, 2.004]], "Ti": [[3.871, 8.468, 8.146], [4.773, 6.12, 4.825], [6.137, 3.192, 9.808], [9.059, 7.605, 7.09]], "Zr": [[8.225, 4.61, 7.429], [5.982, 1.114, 7.307], [1.1, 0.573, 0.965], [8.803, 1.793, 1.526], [4.206, 4.484, 1.704], [0.951, 9.917, 8.421], [0.651, 3.943, 2.151], [2.054, 6.76, 10.317], [8.68, 2.42, 4.613], [4.517, 0.879, 0.538], [5.032, 5.685, 7.911], [0.439, 2.132, 6.602], [6.732, 9.281, 9.152], [3.652, 8.649, 2.335], [10.587, 7.993, 1.848], [5.952, 0.855, 4.012], [9.909, 5.363, 10.189], [0.001, 5.781, 4.657], [7.123, 9.62, 1.636], [1.948, 5.088, 7.42], [8.906, 1.695, 9.186], [8.195, 4.967, 2.313], [3.086, 2.221, 8.597], [6.572, 8.541, 5.394], [6.214, 6.659, 0.252], [2.871, 3.56, 4.506], [2.054, 8.223, 5.127], [9.959, 9.957, 4.188]]}}, "structure_relaxed_by_dft": {"cubic_cell_side_angstrom": 10.722, "positions_angstrom": {"Hf": [[3.087, 0.358, 5.588]], "O": [[1.629, 5.036, 3.605], [5.486, 10.446, 5.742], [9.698, 4.093, 3.871], [9.283, 3.179, 6.442], [1.387, 3.205, 8.13], [6.438, 5.106, 6.623], [1.3, 6.618, 6.118], [6.139, 5.238, 1.757], [5.617, 10.08, 10.666], [9.988, 6.108, 2.607], [10.425, 8.582, 7.699], [0.369, 7.833, 4.009], [7.481, 8.282, 10.713], [8.834, 8.779, 2.458], [3.136, 10.461, 1.521], [2.59, 1.417, 10.392], [2.064, 7.78, 1.495], [0.086, 1.954, 2.349], [9.158, 6.026, 6.019], [5.454, 8.07, 1.612], [3.164, 6.605, 8.321], [7.491, 2.591, 10.719], [4.868, 7.412, 6.402], [1.833, 1.852, 5.097], [3.353, 9.627, 4.13], [0.396, 9.986, 2.416], [5.425, 7.494, 9.128], [1.997, 0.752, 7.474], [4.158, 1.662, 4.232], [6.403, 6.803, 4.349], [1.032, 4.093, 5.805], [3.552, 7.129, 3.917], [8.669, 8.778, 5.345], [6.917, 1.897, 5.506], [3.664, 4.973, 6.042], [10.717, 7.266, 10.718], [1.137, 4.961, 0.522], [6.367, 9.556, 3.613], [2.571, 8.738, 9.41], [1.053, 9.991, 5.267], [9.977, 1.037, 5.225], [7.046, 2.808, 8.129], [10.239, 1.691, 10.689], [2.764, 9.17, 6.837], [0.518, 10.036, 10.348], [8.242, 0.178, 0.444], [3.842, 4.109, 8.533], [4.86, 3.022, 0.553], [5.085, 1.632, 9.251], [8.409, 0.649, 3.304], [7.562, 0.244, 8.35], [9.468, 3.916, 1.152], [3.886, 6.001, 0.4], [8.192, 5.959, 0.541], [8.828, 6.292, 8.507], [7.362, 8.271, 7.388], [5.027, 9.926, 8.126], [4.558, 4.546, 3.731], [7.598, 3.045, 2.881], [0.826, 5.8, 8.891], [9.309, 3.756, 9.033], [2.651, 3.2, 2.365], [6.283, 5.033, 9.458], [10.292, 0.834, 8.047], [4.127, 1.803, 6.823], [5.94, 0.783, 1.983]], "Ti": [[3.885, 8.462, 8.126], [4.786, 6.103, 4.824], [6.121, 3.197, 9.799], [9.061, 7.595, 7.116]], "Zr": [[8.217, 4.604, 7.442], [5.976, 1.116, 7.293], [1.104, 0.601, 0.993], [8.789, 1.802, 1.527], [4.188, 4.491, 1.697], [0.951, 9.926, 8.444], [0.628, 3.959, 2.167], [2.055, 6.77, 10.301], [8.669, 2.415, 4.611], [4.52, 0.877, 0.53], [5.03, 5.683, 7.9], [0.434, 2.13, 6.597], [6.734, 9.286, 9.148], [3.669, 8.647, 2.335], [10.604, 7.996, 1.845], [5.951, 0.854, 3.994], [9.908, 5.355, 10.2], [10.72, 5.782, 4.664], [7.135, 9.618, 1.625], [1.954, 5.086, 7.413], [8.885, 1.673, 9.203], [8.177, 4.974, 2.328], [3.084, 2.216, 8.592], [6.58, 8.536, 5.378], [6.217, 6.658, 0.242], [2.868, 3.545, 4.508], [2.054, 8.217, 5.124], [9.966, 9.955, 4.195]]}}, "run_times": ["melt and quench on the learned potential PET-MAD-S 1.6 (with VASP's single points, to correct its pressure), 6 runs (99 to 102 atoms): 6,839 to 10,862 s each on 4 vCPUs (AMD EPYC).", "r²SCAN+rVV10 relaxation in VASP, 6 runs (99 to 102 atoms): 429 to 1,232 s each on 16 vCPUs (AMD EPYC).", "r²SCAN response to a field in VASP, 4 runs (99 to 102 atoms): 1,987 to 3,108 s each on 16 vCPUs (AMD EPYC, Intel Xeon).", "r²SCAN+rVV10 force constants in VASP, 4 runs (99 to 102 atoms): 412 to 1,106 s each on 16 vCPUs (AMD EPYC).", "r²SCAN+rVV10 elastic constants in VASP, 6 runs (99 to 102 atoms): 985 to 1,705 s each on 16 vCPUs (AMD EPYC).", "HSE06 levels in VASP, 4 runs (99 to 102 atoms): 305 to 394 s each on 16 vCPUs (AMD EPYC).", "r²SCAN optical spectrum in VASP, 4 runs (99 to 102 atoms): 831 to 2,528 s each on 16 vCPUs (AMD EPYC, Intel Xeon)."]}